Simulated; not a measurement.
{"formula": "CaN2", "space_group": "I4/mmm", "property": "band gap", "method": {"name": "HSE06, without phonons or spin–orbit coupling", "program": "dft", "known_error": "We have no test on such magnets, and in our tests on 44 magnetic insulators of 3d metals HSE06 missed the measured gap by 0.7 eV on average."}, "notes": ["Whether the gap is direct is judged in the zone of the magnetic cell, which is twice as large as the crystal's primitive cell and folds its bands."], "caution": "The crystal's structure or ground state is in some doubt; see the notes after the results.", "values": {"band_gap_eV": 0.84, "gap_type": "indirect", "least_direct_gap_eV": 1.59, "sizes_of_the_largest_moments_within_atomic_spheres_μB": {"N": 0.29}}, "structure": {"cell": {"a": 3.603, "c": 5.96}, "sites": [["Ca", "2a", 0, 0, 0], ["N", "4e", 0, 0, 0.3943]], "relaxed_in": "r²SCAN", "starting_structure": "a calculated one from the Materials Project"}, "ground_state": {"method": "r²SCAN", "program": "dft", "energy_above_hull_meV_per_atom": 0, "band_gap_eV": 0.0, "magnetic_order": "antiferromagnetic"}, "notes_on_the_results": {"notes": ["The structure was relaxed as a metal's, since r²SCAN leaves it no gap.", "The remaining notes are on the crystal's structure and ground state.", "Only some starts reach its moments, and DFT often gives such a metal moments that the real one lacks, so this one's may not be real.", "The ground state's bands, in r²SCAN, touch or overlap only slightly, and that functional can close a real gap."]}, "run_times": {"this_property": ["HSE06 single point with band energies, 2 runs (6 atoms, 216 k-points, spin-polarised): 87 s (bands at 4 k-points) and 1.7 min (bands at 2 k-points) on 16 vCPUs."]}}